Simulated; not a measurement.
{"formula": "Hf4C2BiSe", "space_group": "P-6m2", "property": "plasma frequency and Fermi velocity", "method": {"name": "r²SCAN", "program": "The DFT code and BoltzTraP2 26.3.1", "known_error": "In our tests on 28 metals, its plasma frequencies missed the measured ones by 13% in the median and were mostly too high, most of all in the magnets Fe and FeSn, at 1.7 and 2.6 times the measured."}, "notes": ["BoltzTraP2 interpolated the bands from 300 irreducible k-points. The sums over the Fermi surface are at 300 K, without spin–orbit coupling. The plasma frequency is Drude's, unscreened. All electrons are taken to have one mean free path λ, which isn't calculated. Correlations that make electrons heavier are left out."], "structure": {"cell": {"a": 3.44, "c": 13.268}, "sites": [["Hf", "2g", 0, 0, 0.3544], ["Hf", "2h", "1/3", "2/3", 0.1782], ["C", "2i", "2/3", "1/3", 0.2663], ["Bi", "1a", 0, 0, 0], ["Se", "1d", "1/3", "2/3", 0.5]], "relaxed_in": "r²SCAN", "starting_structure": "a calculated one from the Open Quantum Materials Database"}, "values": {"plasma_frequency_eV": 4.52, "rms_fermi_velocity_1e5_m_per_s": 6.96, "resistivity_times_mean_free_path_1e-16_ohm_m2": 17.1, "lowest_plasma_frequency_eV": 2.46, "highest_plasma_frequency_eV": 5.25, "resistivity_times_mean_free_path_along_best_axis_1e-16_ohm_m2": 12.5, "resistivity_times_mean_free_path_along_worst_axis_1e-16_ohm_m2": 62.0}, "ground_state": {"method": "r²SCAN", "program": "dft", "energy_above_hull_meV_per_atom": 14, "magnetic_order": "none"}, "notes_on_the_results": {"notes": ["The plasma frequency is 5.25 eV in the ab plane and 2.46 along c, with a root mean square of 4.52. On their own k-mesh, these sums have 0.27 states per eV and atom at the Fermi level.", "The resistivity times λ is 12.5 × 10⁻¹⁶ Ω m² in the ab plane and 62.0 along c, with a harmonic mean of 17.1."]}, "run_times": {"this_property": ["r²SCAN single point with band energies, 2 runs (8 atoms, 432 k-points): 41 s (bands at 72 k-points) and 53 s (bands at 120 k-points) on 4 vCPUs (AMD EPYC).", "r²SCAN single point with band energies, 3 runs (8 atoms, 432 k-points): from 21 s (bands at 300 k-points) to 31 s (bands at 320 k-points) on 16 vCPUs (AMD EPYC), summing to 73 s.", "BoltzTraP2, band interpolation and Boltzmann transport, 3 runs (8 atoms, 6 bands): from 7 s (72 irreducible k-points) to 8 s (300 irreducible k-points) on 4 vCPUs (AMD EPYC), summing to 22 s.", "Together these used 27 vCPU-minutes."]}}